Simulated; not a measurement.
{"series": "Core levels after adsorption of the disubstituted silanes, SiH2X2, on amorphous SiO₂ with 4.1 OH per nm²", "what_changes": "the group X", "about": "These values are gathered from the members' own records, and the series may have further members that aren't given here. A pair of members is compared in the methods that have both. The methods disagree on it if two put it in opposite orders, each by more than any stated margin, and it's otherwise too close to tell if one is within that margin. Signs are counted likewise. A percentage is null where the mean size is within the margin. Agreement between methods doesn't show that they're right.", "quantities": [{"quantity": "Si 2p3/2 binding energy from the clean face's vacuum level, in eV", "methods_and_checks": ["Plane-wave PAW DFT in VASP 6.6.1, as the difference of total energies with and without a core hole, corrected on a surface for the hole's periodic images. Each functional takes the same structure, which r²SCAN+rVV10 in our DFT code relaxed, mostly from a learned potential's proposal. Each element's binding energies are tied to one measured line, so the functionals' agreement on their size shows little, and it's their changes between members that test them. The runs have a frozen core, and on our test molecules r²SCAN's 2p shifts of Al, Si, P and S were on average 6 to 7% larger than all-electron PySCF's, by up to 0.6 eV, and some metals' were off by as large a share or more. A small shift whose initial- and final-state parts nearly cancel can be off by a larger one. A member with unlike atoms of an element gives the sort that its note names. Unless the quantity names an element, that atom can be of another element from one member to the next, as the one that binds comes first. Outside metals each face has its own zero, its vacuum level, so a change of binding energy between faces includes that of their potentials, and spectra wouldn't show it as it stands. Members can differ in their site and coverage, and their own records have the known errors."], "members": [{"member": "SiH2(NEt2)2", "note": "2p3/2 of Si in SiH2(NEt2)2 (which has no bond to the surface), bonded to 2 H and 2 N; its sort is unchecked against measurements", "r²SCAN": 106.3, "HSE06": 106.35, "PBEsol": 106.21}, {"member": "SiH2(NHtBu)2", "note": "2p3/2 of Si in SiH2(NHtBu)2 (which has no bond to the surface), bonded to 2 H and 2 N; its sort is unchecked against measurements", "r²SCAN": 106.42, "HSE06": 106.45, "PBEsol": 106.32}], "agreement": {"margin": 0.1, "all methods": {"on_each_member's_sign": {"agree": 2, "disagree": 0}, "on_each_pair's_order": {"agree": 0, "disagree": 0, "too_close_to_tell": 1}}, "HSE06 against r²SCAN": {"on_each_member's_sign": {"agree": 2, "disagree": 0}, "on_each_pair's_order": {"agree": 0, "disagree": 0, "too_close_to_tell": 1}, "mean_difference": 0.04, "mean_absolute_difference_as_percent_of_the_mean_size": 0.0, "mean_absolute_difference_in_changes_between_members_as_percent_of_their_mean_size": 16.7}, "PBEsol against r²SCAN": {"on_each_member's_sign": {"agree": 2, "disagree": 0}, "on_each_pair's_order": {"agree": 1, "disagree": 0}, "mean_difference": -0.095, "mean_absolute_difference_as_percent_of_the_mean_size": 0.1, "mean_absolute_difference_in_changes_between_members_as_percent_of_their_mean_size": 8.3}}}, {"quantity": "shift of the named atom's line from the free molecule's, in eV", "methods_and_checks": ["Plane-wave PAW DFT in VASP 6.6.1, as the difference of total energies with and without a core hole, corrected on a surface for the hole's periodic images. Each functional takes the same structure, which r²SCAN+rVV10 in our DFT code relaxed, mostly from a learned potential's proposal. Each element's binding energies are tied to one measured line, so the functionals' agreement on their size shows little, and it's their changes between members that test them. The runs have a frozen core, and on our test molecules r²SCAN's 2p shifts of Al, Si, P and S were on average 6 to 7% larger than all-electron PySCF's, by up to 0.6 eV, and some metals' were off by as large a share or more. A small shift whose initial- and final-state parts nearly cancel can be off by a larger one. A member with unlike atoms of an element gives the sort that its note names. Unless the quantity names an element, that atom can be of another element from one member to the next, as the one that binds comes first. Outside metals each face has its own zero, its vacuum level, so a change of binding energy between faces includes that of their potentials, and spectra wouldn't show it as it stands. Members can differ in their site and coverage, and their own records have the known errors."], "members": [{"member": "SiH2(NEt2)2", "note": "2p3/2 of Si in SiH2(NEt2)2 (which has no bond to the surface), bonded to 2 H and 2 N; counted from free SiH2(NEt2)2's Si bonded to 2 H and 2 N; its sort is unchecked against measurements", "r²SCAN": 0.19, "HSE06": 0.19, "PBEsol": 0.15}, {"member": "SiH2(NHtBu)2", "note": "2p3/2 of Si in SiH2(NHtBu)2 (which has no bond to the surface), bonded to 2 H and 2 N; counted from free SiH2(NHtBu)2's Si bonded to 2 H and 2 N; its sort is unchecked against measurements", "r²SCAN": 0.15, "HSE06": 0.14, "PBEsol": 0.11}], "agreement": {"margin": 0.1, "all methods": {"on_each_member's_sign": {"agree": 2, "disagree": 0}, "on_each_pair's_order": {"agree": 0, "disagree": 0, "too_close_to_tell": 1}}, "HSE06 against r²SCAN": {"on_each_member's_sign": {"agree": 2, "disagree": 0}, "on_each_pair's_order": {"agree": 0, "disagree": 0, "too_close_to_tell": 1}, "mean_difference": -0.005, "mean_absolute_difference_as_percent_of_the_mean_size": 2.9, "mean_absolute_difference_in_changes_between_members_as_percent_of_their_mean_size": null}, "PBEsol against r²SCAN": {"on_each_member's_sign": {"agree": 2, "disagree": 0}, "on_each_pair's_order": {"agree": 0, "disagree": 0, "too_close_to_tell": 1}, "mean_difference": -0.04, "mean_absolute_difference_as_percent_of_the_mean_size": 23.5, "mean_absolute_difference_in_changes_between_members_as_percent_of_their_mean_size": null}}}, {"quantity": "N 1s binding energy from the clean face's vacuum level, in eV", "methods_and_checks": ["Plane-wave PAW DFT in VASP 6.6.1, as the difference of total energies with and without a core hole, corrected on a surface for the hole's periodic images. Each functional takes the same structure, which r²SCAN+rVV10 in our DFT code relaxed, mostly from a learned potential's proposal. Each element's binding energies are tied to one measured line, so the functionals' agreement on their size shows little, and it's their changes between members that test them. The runs have a frozen core, and on our test molecules r²SCAN's 2p shifts of Al, Si, P and S were on average 6 to 7% larger than all-electron PySCF's, by up to 0.6 eV, and some metals' were off by as large a share or more. A small shift whose initial- and final-state parts nearly cancel can be off by a larger one. A member with unlike atoms of an element gives the sort that its note names. Unless the quantity names an element, that atom can be of another element from one member to the next, as the one that binds comes first. Outside metals each face has its own zero, its vacuum level, so a change of binding energy between faces includes that of their potentials, and spectra wouldn't show it as it stands. Members can differ in their site and coverage, and their own records have the known errors."], "members": [{"member": "SiH2(NEt2)2", "note": "1s of N in SiH2(NEt2)2 (which has no bond to the surface), bonded to 2 C and Si; the mean of 1 at 403.51 and 1 at 403.89 in r²SCAN; its sort is unchecked against measurements", "r²SCAN": 403.7, "HSE06": 403.72, "PBEsol": 403.82}, {"member": "SiH2(NHtBu)2", "note": "1s of N in SiH2(NHtBu)2 (which has no bond to the surface), bonded to H, C and Si; the mean of 1 at 403.41 and 1 at 403.95 in r²SCAN; its sort is unchecked against measurements", "r²SCAN": 403.68, "HSE06": 403.71, "PBEsol": 403.75}], "agreement": {"margin": 0.1, "all methods": {"on_each_member's_sign": {"agree": 2, "disagree": 0}, "on_each_pair's_order": {"agree": 0, "disagree": 0, "too_close_to_tell": 1}}, "HSE06 against r²SCAN": {"on_each_member's_sign": {"agree": 2, "disagree": 0}, "on_each_pair's_order": {"agree": 0, "disagree": 0, "too_close_to_tell": 1}, "mean_difference": 0.025, "mean_absolute_difference_as_percent_of_the_mean_size": 0.0, "mean_absolute_difference_in_changes_between_members_as_percent_of_their_mean_size": null}, "PBEsol against r²SCAN": {"on_each_member's_sign": {"agree": 2, "disagree": 0}, "on_each_pair's_order": {"agree": 0, "disagree": 0, "too_close_to_tell": 1}, "mean_difference": 0.095, "mean_absolute_difference_as_percent_of_the_mean_size": 0.0, "mean_absolute_difference_in_changes_between_members_as_percent_of_their_mean_size": null}}}, {"quantity": "C 1s binding energy from the clean face's vacuum level, in eV", "methods_and_checks": ["Plane-wave PAW DFT in VASP 6.6.1, as the difference of total energies with and without a core hole, corrected on a surface for the hole's periodic images. Each functional takes the same structure, which r²SCAN+rVV10 in our DFT code relaxed, mostly from a learned potential's proposal. Each element's binding energies are tied to one measured line, so the functionals' agreement on their size shows little, and it's their changes between members that test them. The runs have a frozen core, and on our test molecules r²SCAN's 2p shifts of Al, Si, P and S were on average 6 to 7% larger than all-electron PySCF's, by up to 0.6 eV, and some metals' were off by as large a share or more. A small shift whose initial- and final-state parts nearly cancel can be off by a larger one. A member with unlike atoms of an element gives the sort that its note names. Unless the quantity names an element, that atom can be of another element from one member to the next, as the one that binds comes first. Outside metals each face has its own zero, its vacuum level, so a change of binding energy between faces includes that of their potentials, and spectra wouldn't show it as it stands. Members can differ in their site and coverage, and their own records have the known errors."], "members": [{"member": "SiH2(NEt2)2", "note": "1s of C in SiH2(NEt2)2 (which has no bond to the surface), bonded to 2 H, N and C; its sort is unchecked against measurements", "r²SCAN": 291.02, "HSE06": 291.04, "PBEsol": 290.97}, {"member": "SiH2(NHtBu)2", "note": "1s of C in SiH2(NHtBu)2 (which has no bond to the surface), bonded to N and 3 C; its sort is unchecked against measurements", "r²SCAN": 291.05, "HSE06": 291.1, "PBEsol": 291.1}], "agreement": {"margin": 0.1, "all methods": {"on_each_member's_sign": {"agree": 2, "disagree": 0}, "on_each_pair's_order": {"agree": 0, "disagree": 0, "too_close_to_tell": 1}}, "HSE06 against r²SCAN": {"on_each_member's_sign": {"agree": 2, "disagree": 0}, "on_each_pair's_order": {"agree": 0, "disagree": 0, "too_close_to_tell": 1}, "mean_difference": 0.035, "mean_absolute_difference_as_percent_of_the_mean_size": 0.0, "mean_absolute_difference_in_changes_between_members_as_percent_of_their_mean_size": null}, "PBEsol against r²SCAN": {"on_each_member's_sign": {"agree": 2, "disagree": 0}, "on_each_pair's_order": {"agree": 0, "disagree": 0, "too_close_to_tell": 1}, "mean_difference": 0.0, "mean_absolute_difference_as_percent_of_the_mean_size": 0.0, "mean_absolute_difference_in_changes_between_members_as_percent_of_their_mean_size": null}}}]}